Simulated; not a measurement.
{"formula": "Mn2VF6", "space_group": "P4_2/mnm", "property": "vacancy", "of": {"defect": "V vacancy", "charge": 0}, "method": {"name": "r²SCAN+U (U = 1.7 eV on Mn and 1 eV on V) supercell, relaxed in a fixed cell", "program": "dft", "known_error": ""}, "notes": ["It is in an antiferromagnetic supercell of 90 atoms that repeats every 10.9 Å.", "With a U, the energy of elemental V has a shift that is fitted to measured formation enthalpies.", "In the compound the chemical potential of V is at most its element's, and wherever it is lower, the vacancy costs less by as much.", "Only the neutral defect was calculated, though in a crystal with a gap a charged one may cost less.", "The remaining notes are on the crystal's structure and ground state.", "In our tests on five chlorides and bromides, the gap in r²SCAN with a U was up to 1.5 eV too narrow. We have tested no fluoride, whose gap may be several eV too narrow.", "r²SCAN+U can choose the wrong magnetic order, or give one to a crystal that really has none."], "structure": {"cell": {"a": 4.859, "c": 9.896}, "sites": [["Mn", "4e", 0, 0, 0.3339], ["V", "2a", 0, 0, 0], ["F", "4f", 0.3031, 0.3031, 0], ["F", "8j", 0.3069, 0.3069, 0.3354]], "relaxed_in": "r²SCAN+U (U = 1.7 eV on Mn and 1 eV on V)", "starting_structure": "a calculated one from the Alexandria database"}, "values": {"formation_energy_with_its_atom_put_in_its_element_eV": 2.83, "element_as": "V's fitted energy", "change_of_net_moment_muB": null}, "ground_state": {"method": "r²SCAN+U", "program": "dft", "energy_above_hull_meV_per_atom": 2, "magnetic_order": "antiferromagnetic"}, "notes_on_the_results": {"notes": ["Relaxing moves the nearest atoms: 6 F by 0.12 to 0.32 Å outwards.", "It has a net moment of 2.77 μB. This cell's electrons don't divide between the spins in whole numbers, as a lone defect's would, so its moment is unsure. The crystal's gap in r²SCAN+U is 2.01 eV, and the vacancy leaves 2.0 holes in the valence band or near it. Electrons or holes crowd the band of so small a cell, and an estimate of that, 0.20 eV, has been taken off the energy. Even so, the vacancy's energy can lie 0.5 eV from a lone one's.", "If V's charge in the crystal is +2, as was assumed, its vacancy leaves two holes. A U can hold them on single atoms, so relaxations were started with them on chosen atoms, and with none chosen. In the lowest, they go partly to 1 V at 4.9 Å and 2 V at 6.0 Å from the empty site. The moment within those atoms' spheres is 2.1 μB, against 2.3 in the crystal. Of the two starts, one ended in that state. The start with none chosen ended with them partly on 2 V at 6.0 Å, at about the same energy. No start put a lone hole on a single anion. Other placements may be lower.", "A learned potential (PET-OMat) gave DFT its first guess, and found no other low minimum by pushing the atoms around this vacancy. Five further starting structures for DFT had a new bond or two between the vacancy's anions, or one anion moved into the empty site. Those gave no clearly lower form."]}, "run_times": {"this_property": ["The learned potential PET-OMat, relaxations of a supercell with a vacancy (89 atoms, 1 defect position): 47 s on 16 vCPUs (AMD EPYC).", "r²SCAN+U single point, 7 runs (89 atoms, spin-polarised): from 47 s (8 k-points) to 2.8 min (18 k-points) on 16 vCPUs, summing to 9.8 min.", "r²SCAN+U single point, 2 runs (18 atoms, spin-polarised): 12 s (40 k-points) and 22 s (90 k-points) on 4 vCPUs (AMD EPYC).", "r²SCAN+U relaxation in a fixed cell, 13 runs (8 k-points, spin-polarised): from 95 s (89 atoms, 5 steps) to 10 min (89 atoms, 16 steps) on 16 vCPUs, summing to 53 min.", "Together these used 17 vCPU-hours.", "Its runs, timed or not, include those on the perfect crystal, but not any shared ones behind its element's energy."]}}